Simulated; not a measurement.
{"formula": "CsCrH3", "space_group": "P6_3/mmc", "property": "magnetocrystalline anisotropy and orbital moments", "method": {"name": "r²SCAN with spin–orbit coupling, in the projected form, by second variation, without the spins' canting", "program": "dft", "known_error": "On 20 ferromagnetic metals in our tests, given their measured structures and orders, it had the measured easy direction for 17 and the anisotropy constant within a factor of two for 10, but another order can reverse its sign. r²SCAN has no unique form for spins that can tilt. On 60 random magnets with small cells, in the DFT code but with older PAW data and coarser k-meshes, the spin–orbit part in its multicollinear form, which we trust less, differed from the projected form's by a median of 21%, and had the other sign for 6."}, "notes": ["These values belong to the calculated collinear order, which may well not be the real one, and another order would have others.", "The anisotropy is for 0 K, and includes the dipolar energy. We haven't tested the orbital moments against measurements.", "The remaining notes are on the crystal's structure and ground state.", "A non-collinear magnetic order, of which none was calculated, may be lower.", "r²SCAN can give a metal moments that are too large, or that the real one lacks, and can choose the wrong order.", "r²SCAN puts the magnetic metals Cr, Fe and Co too low in energy beside many of their compounds, so this crystal's energy above the hull may be too high."], "caution": "The crystal's structure or ground state is in some doubt; see the notes after the results.", "structure": {"cell": {"a": 6.326, "c": 5.309}, "sites": [["Cs", "2c", "1/3", "2/3", 0.25], ["Cr", "2a", 0, 0, 0], ["H", "6h", 0.8787, 0.7574, 0.25]], "relaxed_in": "r²SCAN", "starting_structure": "a calculated one, made by putting other elements into a structure from the Materials Project or the Crystallography Open Database and relaxing it with the learned potential PET-OMat"}, "values": {"anisotropy_constant_MJ_per_m3": 0.47, "anisotropy_energy_meV_per_magnetic_atom": 0.27, "easy_axis": "c", "direction_is_clear_of_the_k_point_error": false, "orbital_moments_μB": {"spins along c": {"Cr": -0.012}, "spins along a": {"Cr": -0.016}}}, "ground_state": {"method": "r²SCAN", "program": "dft", "energy_above_hull_meV_per_atom": 18, "magnetic_order": "antiferromagnetic", "kind_of_order_is_decided_in_this_method": false}, "notes_on_the_results": {"notes": ["In the calculated order, spins are parallel out to 5.31 Å, and opposed in 2/3 of the Cr–Cr pairs at 6.33 Å and in 2/3 at 6.86 Å. The real crystal's pattern can be another.", "Spin–orbit coupling is added to the collinear state by second variation. In r²SCAN the spin moments within atomic spheres are Cr ±2.83, H ±0.03 μB. Without spin–orbit coupling, and on a rough k-mesh, the gap is about 0.1 eV, though the ground state's bands touch or overlap between its points.", "The easiest direction comes out as c. Spins along a cost 0.271 meV per magnetic atom more, and along [120], the hardest, 0.273. The barrier between the first two is K = 0.47 MJ/m³. In our tests on insulators semilocal functionals have missed by as much as this K, so which direction is easiest is in some doubt. The order has less symmetry than the crystal, and this is for the domain whose spins are reversed by the shortest step along [110] and kept by that along a.", "In meV per magnetic atom, the energy along a less that along c is made of +0.140 from spin–orbit coupling in second variation and +0.131 from the dipolar fields between the atoms (without a sample's shape). Half the change in each element's spin–orbit energy is Cs +0.070, Cr +0.066, H +0.000. That splits what two elements cause together equally between them, and would add up to the first part if second order were exact.", "Orbital moments are means over a site's atoms, projected on orthogonalised (Löwdin) atomic orbitals, in second variation, and positive where parallel to the atom's spin.", "The dipolar part is summed over the spin density of the run without spin–orbit coupling. It leaves out each atom's field on itself, taking an atom to be all the points that lie nearest to it. With touching spheres as the atoms, it would be +0.101 meV per magnetic atom, in place of +0.131.", "In its projected form, r²SCAN sees the spin density only along the direction that is being tested, so a tilt of the spins away from that direction has no exchange field. Symmetry lets the spins cant when they lie along some of these directions. The projected form leaves out the energy of that canting, which can exceed the whole anisotropy, and reverse its sign. Second variation in the multicollinear form, which includes canting but can also give an ion a false anisotropy, above all one of spin ½, would make the whole energy along a less that along c +0.341 meV per magnetic atom, in place of +0.271.", "The finest k-mesh has 864 points, with a smearing of 0.1 eV. The directions are compared by their free energies at that smearing. The PAW data and the cutoff, of 561 eV, are the defaults of the DFT code.", "The remaining notes are on the crystal's structure and ground state.", "The magnetic order is undecided, since the lowest states are too close to rank with confidence.", "The ground state's bands, in r²SCAN, touch or overlap only slightly, and that functional can close a real gap."]}, "run_times": {"this_property": ["r²SCAN single point (20 atoms, 108 k-points, spin-polarised): 29 s on 4 vCPUs (Intel Xeon).", "NumPy and SciPy, dipolar sum over the spin density: 14 s on 4 vCPUs (Intel Xeon).", "r²SCAN single point with force-theorem magnetic anisotropy, continued from the converged state, 2 runs (20 atoms, 108 k-points, 864-point k-mesh for the non-self-consistent bands, spin-polarised): 5.1 to 6.7 min each on 4 vCPUs (Intel Xeon).", "Together these used 50 vCPU-minutes."]}}